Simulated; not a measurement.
{"material": "amorphous C₇₁H₂₉ at 2.813 g/cm³", "family": "covalent amorphous films", "design": {"base": "C", "second": "H", "second_percent": 29, "third": null, "third_percent": 0, "fourth": null, "fourth_percent": 0, "packing": 100}, "nominal_atomic_percent": {"C": 71.0, "H": 29.0}, "method": "One cell of this glass, which learned potentials quenched from the melt and DFT then relaxed. One cell's values scatter about the glass's. Springs hindered gas molecules from forming while it was hot, and where there is Si they also hinder any O from bonding to C or H. The density is an input. So fast a quench leaves far more dangling bonds than a real film has, and the composition may really crystallise or unmix. VASP then calculated the cells in r²SCAN+rVV10 at one k-point, without spin. A cell counts as relaxed if no force is over 0.15 eV/Å. A learned potential proposes how the ions follow a strain or a field, and directions in which it slides are pinned. That can leave one cell's modulus a fifth too high. The moduli are Voigt's averages, an upper bound. Neighbours are counted within 0.4 Å of the sum of their covalent radii but not across four-membered rings, and their means are over the atoms other than hydrogen. The mean bond length averages each kind of bond's median, and leaves out bonds to hydrogen. The formation energy is from the elements' crystals and molecules, whose runs had their own cutoff and k-meshes, with no correction. The electrons' responses are plain r²SCAN's. The spectrum is of independent electrons on a finer mesh, with the empty bands raised by HSE06's shift. The index is at 633 nm, from ε∞ in a finite field, with that spectrum's dispersion. A defect's absorption can pull a cell's index below √ε∞.", "check_against_measurements": {"summary": "Against measurements on deposited films, at their measured densities, this method's mean error, and its root-mean-square error in a change, were: Young's modulus 15% high and 31% (9 cases, and 4 with no value); index 31% high and 76% (10 cases, and 7 with no value); dielectric constant κ 4% low and 23% (13 cases, and 1 with no value). Over amorphous materials of all sorts, they were 1% high and 2% for 50 bond lengths, and 1% high and 13% for 53 coordination numbers. The index did no better than predicting no change. No formation energy or thermal conductivity was compared.", "properties": {"Young's modulus": {"bar": "missed, with an error in a change of 31%, against a bar of 22% and 143% for predicting no change", "least_change_taken_as_resolved": "37%"}, "dielectric constant κ": {"bar": "missed, with an error in a change of 23%, against a bar of 15% and 40% for predicting no change", "least_change_taken_as_resolved": "27%"}, "mean bond length": {"bar": "missed, with an error in a change of 2.7% among films, against a bar of 2% and 22% for predicting no change", "least_change_taken_as_resolved": "4%"}, "mean coordination number": {"bar": "missed, with an error in a change of 13% (15% among films), against a bar of 10% and 69% for predicting no change", "least_change_taken_as_resolved": "17%"}}, "failed": {"refractive index": "an error in a change of 76%, against a bar of 3.5% and 18% for predicting no change"}}, "atoms_in_the_cell": {"C": 88, "H": 36}, "density_g_per_cm3": 2.813, "youngs_modulus_gpa": 494.749, "mean_coordination": 3.705, "mean_bond_length_angstrom": 1.488, "formation_energy_ev_per_atom": 0.408, "pressure_gpa": 39.615, "bulk_modulus_gpa": 349.471, "shear_modulus_gpa": 195.7, "failures": [], "structure_from_the_learned_potential": {"cubic_cell_side_angstrom": 8.642, "positions_angstrom": {"C": [[3.368, 8.166, 6.054], [0.583, 1.503, 3.084], [0.238, 1.374, 5.822], [2.348, 7.627, 2.577], [6.988, 6.035, 6.876], [7.881, 3.689, 6.567], [0.689, 6.556, 7.799], [5.82, 0.812, 7.948], [2.149, 5.316, 2.938], [2.962, 7.175, 8.548], [2.475, 2.788, 1.334], [6.724, 6.639, 0.572], [6.957, 3.978, 4.222], [4.169, 6.505, 0.377], [7.801, 1.403, 3.472], [1.025, 0.971, 1.751], [7.696, 1.783, 4.965], [2.506, 8.541, 0.338], [7.491, 2.935, 0.25], [6.993, 4.657, 7.241], [6.778, 7.605, 5.207], [1.23, 2.114, 0.801], [3.748, 1.776, 4.948], [6.193, 1.933, 7.036], [7.272, 3.779, 2.762], [1.631, 0.861, 3.946], [6.361, 6.958, 7.825], [6.903, 2.324, 2.596], [4.879, 6.619, 7.701], [1.473, 1.07, 5.339], [1.592, 8.022, 3.661], [0.585, 3.952, 7.16], [2.353, 5.062, 5.845], [0.195, 3.127, 0.867], [6.329, 1.321, 5.666], [0.254, 8.629, 0.97], [7.54, 2.448, 7.461], [2.352, 2.923, 2.907], [3.263, 4.357, 4.911], [3.637, 1.911, 1.118], [2.77, 0.939, 6.024], [6.404, 4.72, 1.996], [5.341, 0.229, 3.826], [2.917, 1.645, 3.56], [2.399, 0.132, 1.769], [0.656, 7.357, 4.327], [6.747, 2.098, 1.164], [3.396, 1.059, 8.496], [6.425, 7.475, 1.639], [4.788, 0.323, 2.573], [3.77, 3.137, 5.646], [6.616, 8.579, 6.074], [2.952, 4.143, 3.401], [6.099, 1.067, 0.693], [1.139, 0.077, 8.39], [3.937, 7.739, 7.324], [0.897, 2.961, 3.199], [2.762, 4.052, 0.65], [6.701, 8.357, 7.476], [3.612, 3.889, 8.074], [3.567, 1.016, 2.317], [6.754, 7.093, 2.901], [6.343, 7.862, 3.931], [4.446, 4.274, 3.239], [5.656, 0.001, 1.551], [0.136, 3.816, 2.237], [0.62, 3.559, 4.524], [2.965, 3.105, 6.975], [4.404, 5.178, 4.452], [2.619, 1.688, 7.357], [4.483, 0.245, 8.046], [1.005, 5.11, 1.995], [5.102, 4.976, 2.181], [5.11, 1.184, 4.803], [4.243, 6.004, 1.608], [0.102, 1.733, 7.144], [3.865, 6.45, 3.942], [7.921, 3.297, 5.101], [1.815, 3.97, 6.616], [1.224, 1.526, 8.014], [7.295, 6.386, 5.662], [6.963, 5.352, 0.894], [1.853, 6.232, 8.521], [3.157, 6.398, 2.6], [0.818, 7.853, 7.242], [7.509, 4.447, 8.614], [0.437, 4.237, 8.561], [1.582, 4.982, 0.558]], "H": [[7.512, 0.39, 3.316], [3.791, 4.859, 7.686], [7.658, 8.576, 7.898], [3.449, 4.526, 1.306], [8.604, 8.16, 6.701], [2.947, 5.698, 6.497], [5.917, 2.198, 3.015], [4.807, 3.366, 5.858], [3.11, 6.776, 4.599], [0.472, 5.79, 7.048], [7.421, 6.277, 3.072], [4.827, 3.282, 3.41], [6.791, 5.004, 4.418], [1.715, 5.726, 3.818], [0.118, 7.882, 5.067], [4.542, 2.492, 1.121], [2.643, 7.472, 5.7], [7.912, 5.747, 5.089], [4.17, 8.15, 5.348], [4.714, 8.341, 0.416], [5.955, 4.328, 7.236], [0.276, 7.65, 1.43], [4.588, 3.512, 8.373], [5.232, 5.313, 5.128], [8.488, 6.51, 8.494], [4.786, 5.773, 7.038], [1.599, 5.731, 5.459], [1.365, 3.21, 5.251], [1.588, 7.849, 6.523], [7.895, 0.317, 0.836], [0.385, 5.999, 2.018], [5.481, 2.722, 7.127], [6.02, 3.504, 4.438], [4.607, 7.193, 3.898], [0.302, 6.424, 3.972], [0.713, 4.627, 4.451]]}}, "structure_relaxed_by_dft": {"cubic_cell_side_angstrom": 8.642, "positions_angstrom": {"C": [[3.366, 8.164, 6.027], [0.588, 1.491, 3.093], [0.29, 1.449, 5.808], [2.277, 7.563, 2.493], [6.994, 6.054, 6.888], [7.803, 3.7, 6.548], [0.656, 6.563, 7.839], [5.818, 0.795, 7.935], [2.15, 5.296, 2.926], [2.967, 7.178, 8.526], [2.476, 2.774, 1.352], [6.747, 6.666, 0.581], [6.941, 4.0, 4.193], [4.177, 6.496, 0.367], [7.8, 1.405, 3.468], [1.044, 0.951, 1.757], [7.703, 1.815, 4.963], [2.509, 8.54, 0.318], [7.456, 2.952, 0.25], [6.988, 4.686, 7.249], [6.84, 7.625, 5.217], [1.246, 2.103, 0.826], [3.748, 1.775, 4.956], [6.187, 1.914, 7.038], [7.267, 3.777, 2.746], [1.633, 0.812, 3.94], [6.38, 6.978, 7.828], [6.892, 2.325, 2.595], [4.896, 6.61, 7.69], [1.467, 1.039, 5.343], [1.572, 7.975, 3.634], [0.554, 3.617, 7.147], [2.315, 5.087, 5.876], [0.177, 3.103, 0.875], [6.354, 1.327, 5.663], [0.238, 0.013, 0.963], [7.495, 2.475, 7.462], [2.354, 2.91, 2.919], [3.248, 4.374, 4.931], [3.644, 1.905, 1.126], [2.79, 0.936, 6.023], [6.388, 4.703, 1.972], [5.353, 0.214, 3.846], [2.922, 1.626, 3.566], [2.397, 0.117, 1.757], [0.659, 7.319, 4.33], [6.691, 2.123, 1.157], [3.417, 1.049, 8.498], [6.46, 7.501, 1.65], [4.808, 0.325, 2.584], [3.779, 3.146, 5.649], [6.69, 8.602, 6.078], [2.948, 4.135, 3.42], [6.064, 1.08, 0.684], [1.124, 0.098, 8.374], [3.927, 7.713, 7.3], [0.899, 2.948, 3.206], [2.758, 4.035, 0.656], [6.737, 8.372, 7.488], [3.597, 3.884, 8.079], [3.581, 0.998, 2.328], [6.773, 7.082, 2.916], [6.377, 7.85, 3.945], [4.448, 4.271, 3.265], [5.692, 0.031, 1.583], [0.129, 3.802, 2.236], [0.604, 3.587, 4.518], [2.972, 3.094, 6.956], [4.395, 5.19, 4.468], [2.655, 1.681, 7.362], [4.494, 0.207, 8.053], [0.997, 5.085, 1.987], [5.084, 4.941, 2.161], [5.124, 1.193, 4.797], [4.246, 5.994, 1.596], [0.262, 2.051, 7.149], [3.855, 6.455, 3.93], [7.898, 3.324, 5.077], [1.808, 3.945, 6.616], [1.269, 1.521, 8.041], [7.306, 6.389, 5.672], [6.986, 5.375, 0.9], [1.834, 6.258, 8.582], [3.16, 6.374, 2.586], [0.8, 7.857, 7.243], [7.512, 4.464, 8.614], [0.444, 4.189, 8.556], [1.579, 4.95, 0.558]], "H": [[7.5, 0.394, 3.316], [3.788, 4.865, 7.722], [7.68, 8.597, 7.93], [3.445, 4.501, 1.307], [8.611, 8.176, 6.669], [2.913, 5.739, 6.506], [5.92, 2.208, 3.047], [4.815, 3.379, 5.858], [3.081, 6.763, 4.576], [0.467, 5.801, 7.102], [7.437, 6.261, 3.072], [4.825, 3.278, 3.437], [6.784, 5.032, 4.378], [1.728, 5.721, 3.802], [0.147, 7.839, 5.096], [4.533, 2.512, 1.141], [2.623, 7.496, 5.654], [7.882, 5.724, 5.091], [4.178, 8.15, 5.325], [4.683, 8.289, 0.347], [5.941, 4.361, 7.261], [0.209, 7.671, 1.399], [4.561, 3.471, 8.365], [5.225, 5.336, 5.153], [8.462, 6.556, 8.54], [4.831, 5.755, 7.029], [1.555, 5.744, 5.466], [1.382, 3.246, 5.215], [1.594, 7.803, 6.547], [7.896, 0.404, 0.842], [0.38, 5.982, 2.003], [5.478, 2.715, 7.136], [6.005, 3.531, 4.42], [4.6, 7.193, 3.907], [0.283, 6.388, 3.983], [0.712, 4.651, 4.415]]}}, "run_times": ["melt and quenches on learned NEPs in LAMMPS, and an anneal on PET-MAD-S 1.6, 6 runs (124 to 125 atoms): 8,427 to 10,333 s each on 4 vCPUs (AMD EPYC).", "r²SCAN+rVV10 relaxation in VASP, 6 runs (124 to 125 atoms): 251 to 1,574 s each on 16 vCPUs (AMD EPYC, Intel Xeon).", "r²SCAN response to a field in VASP, with no result, 3 runs: 74 to 193 s each on 16 vCPUs (AMD EPYC).", "r²SCAN+rVV10 elastic constants in VASP, 6 runs (124 to 125 atoms): 395 to 2,418 s each on 16 vCPUs (AMD EPYC, Intel Xeon).", "HSE06 levels in VASP, 4 runs (124 to 125 atoms): 230 to 1,165 s each on 16 vCPUs (AMD EPYC, Intel Xeon).", "r²SCAN optical spectrum in VASP, 4 runs (124 to 125 atoms): 338 to 447 s each on 16 vCPUs (AMD EPYC).", "r²SCAN response to a field in VASP (125 atoms): 1,429 s on 16 vCPUs (AMD EPYC).", "r²SCAN+rVV10 force constants in VASP (125 atoms): 247 s on 16 vCPUs (Intel Xeon)."]}